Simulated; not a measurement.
{"formula": "La8AsP3Se4", "space_group": "R-3m", "property": "relaxed structure and formation energy", "method": {"name": "r²SCAN+rVV10", "program": "dft"}, "notes": ["A learned potential took the relaxation's first steps, and DFT finished it. No distortion of lower symmetry was looked for, except any that an order of spins or orbitals brings, so the crystal may be unstable against one.", "The hull is built from a list of measured and predicted phases of these elements, in the same method. Most of those were relaxed by a learned potential and then loosely by DFT, which in a few left the potential's cell as it was.", "The states at the Fermi level are averaged over about 0.1 eV.", "A label such as La1 counts that element's sites, in the structure's order.", "The formation energy is relative to double hcp La, grey As, black P (measured enthalpies usually start from red P or else from white P, which lies higher) and trigonal Se.", "Our list of phases has no other structure of this formula, so none was compared."], "values": {"formation_energy_eV_per_atom": -2.121, "energy_above_hull_meV_per_atom": 1, "cohesive_energy_eV_per_atom": 5.77, "band_gap_eV": 0.0, "states_at_fermi_level_per_eV_per_atom": 0.41, "unenhanced_sommerfeld_coefficient_mJ_per_K2_per_mol_of_atoms": 0.97, "density_g_per_cm3": 5.89, "volume_Å3_per_atom": 28.1, "magnetic_order": "none", "dimensions_of_bonding": 3, "is_polar": false, "nearest_neighbours_Å": {"La–P": 2.97, "La–As": 3.01, "La–Se": 3.07}, "neighbours": {"La1": "3 P at 2.98 Å and 3 Se at 3.11 Å [LaP₃Se₃ octahedron]", "La2": "2 P at 2.97 Å, 1 As at 3.01 Å and 3 Se (1 at 3.07 and 2 at 3.11 Å) [LaP₂AsSe₃ octahedron]", "As": "6 La at 3.01 Å", "P": "6 La (4 at 2.97 and 2 at 2.98 Å)", "Se1": "6 La at 3.07 Å", "Se2": "6 La at 3.11 Å"}, "lowest_mixture_of_other_formulas": [{"formula": "La2PSe", "space_group": "R-3m", "share_of_atoms": 0.75, "formation_energy_eV_per_atom": -2.127, "structure_is_from": "Alexandria"}, {"formula": "La2AsSe", "space_group": "R-3m", "share_of_atoms": 0.25, "formation_energy_eV_per_atom": -2.109, "structure_is_by_analogy": true}], "energy_above_that_mixture_meV_per_atom": 1}, "structure": {"cell": {"a": 8.574, "c": 21.181}, "sites": [["La", "6c", 0, 0, 0.2553], ["La", "18h", 0.1648, 0.8352, 0.5878], ["As", "3a", 0, 0, 0], ["P", "9e", 0.5, 0, 0], ["Se", "3b", 0, 0, 0.5], ["Se", "9d", 0.5, 0, 0.5]], "relaxed_in": "r²SCAN+rVV10", "before_relaxation": {"source": "a calculated one from the Alexandria database", "space_group": "R-3m", "cell": {"a": 8.59, "c": 21.282}, "sites": [["La", "6c", 0, 0, 0.2557], ["La", "18h", 0.1645, 0.8355, 0.5881], ["As", "3a", 0, 0, 0], ["P", "9e", 0.5, 0, 0], ["Se", "3b", 0, 0, 0.5], ["Se", "9d", 0.5, 0, 0.5]]}}, "notes_on_the_results": {"notes": ["Through its 3 P and 3 Se, La1 shares edges with 12 La, and corners with 6 La (La–P/Se–La 180°). Through its 1 As, 2 P and 3 Se, La2 shares edges with 12 La, and corners with 6 La (La–P/As/Se–La 180°).", "No lower state came from starting with parallel spins."], "on_the_method": {"known_error": "On compounds with a large volume per atom in our tests, it missed measured formation enthalpies by 0.06 eV per atom and volumes by 1.7% on average. Its competing phases and elements may have used any of our builds. Put on one zero, their energies agreed within 0.13 meV per atom in nine of ten, but about one magnetic run in fifty ended in another state."}}, "run_times": {"relaxation_and_ground_state": ["The learned potential PET-MAD, first guess at the structure, which DFT may not use (16 atoms): 15 s on 4 vCPUs (Intel Xeon).", "r²SCAN+rVV10 single point, 2 runs (16 atoms): 12 s (4×4×4 k-mesh, light settings) and 33 s (3×3×3 k-mesh, spin-polarised) on 4 vCPUs (AMD EPYC).", "r²SCAN+rVV10 single point, 3 runs (16 atoms): from 9 s (4×4×4 k-mesh, spin-polarised, light settings) to 17 s (8×8×8 k-mesh) on 16 vCPUs (AMD EPYC), summing to 36 s.", "r²SCAN+rVV10 relaxation (16 atoms, 108 k-points, 4 steps): 15 s on 16 vCPUs (AMD EPYC).", "r²SCAN+rVV10 single point with band energies (16 atoms, 5×5×5 k-mesh, bands at 65 k-points): 19 s on 16 vCPUs (AMD EPYC).", "Together these used 23 vCPU-minutes."]}}